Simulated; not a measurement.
{"fragment": "Co(CH3CH(CH2)NC(CH3)NCH(CH3)CH3)", "formula": "CoC8H16N2", "face": "Co(0001)", "about": "Part of a network of reactions for the thermal atomic layer deposition of Co on itself. The slab was cut from the crystal at rev-vdW-DF2's lattice (a = 2.478, c = 4.003 Å), and is 6.0 Å thick, with its lowest 50% of atoms held. It's a magnet in rev-vdW-DF2, with up to 1.7 μB on an atom, and the learned potentials that proposed its structures take no spin. In rev-vdW-DF2's tests of this slab with Cl, CO and an adatom, a finer k-mesh than the energies' moved an energy of adsorption by up to 0.02 eV (1.2%), a wider cell (where the site was the same) by 0.01 eV (0.7%), and more held layers by 0.02 eV (0.9%), where the percentages are of those energies' mean size. r²SCAN+rVV10 makes the clean slab a stronger magnet than rev-vdW-DF2 does (1.80 μB an atom against 1.67), and can stand apart on it: counted from CH₄ and H₂, it puts a C atom 0.67 eV higher, against at most 0.13 on the pure metals without spin.", "method": "Plane-wave PAW DFT. rev-vdW-DF2 made the structures and vibrations, from starts that learned potentials proposed, and r²SCAN+rVV10, optB88-vdW and RPBE are single points on those structures. optB88-vdW is close kin to rev-vdW-DF2, so their agreement shows little, and RPBE has no dispersion, so it binds large fragments too weakly. A star marks what is adsorbed. Each fragment is alone in its cell on a clean face, where a film that grows is crowded and rough. Energies are electronic, with no zero-point energy unless they say so. The slab is Co100, with its lowest 50 atoms held, in a cell of 1.33 nm² by 25 Å, with a dipole correction. Its k-mesh is 2×2 shifted for structures and 2×2 shifted for energies, which are extrapolated from a Gaussian smearing of 0.2 eV. Each energy had a search for lower electronic states. rev-vdW-DF2's also tested for a magnet, and the other methods have spin only where it found one. Free molecules and solids were relaxed in rev-vdW-DF2 too, in cells and meshes of their own, and each method has one cutoff for them and the slab. Atoms count as bonded within 1.22 times the sum of their covalent radii plus 0.1 Å, and hollows of different stacking aren't told apart. Wavenumbers are with the slab held still, so by the reduced mass the stretch of a bond to one of its atoms is too low, by up to about half where that atom is much the lighter.", "search": "The learned potential PET-MAD relaxed 112 starts, which were made by docking it at random sites. It then tried 96 changes to the lowest. Another learned potential relaxed 144 more starts. DFT relaxed 4 of the proposed structures.", "known_errors": ["Against 9 binding energies of H, O and small molecules on Ru, Rh and Ir, derived from measurements, the mean absolute error was 0.33 eV (29% of the mean size) in rev-vdW-DF2, 0.49 (43%) in r²SCAN+rVV10, 0.33 (29%) in optB88-vdW and 0.29 (25%) in RPBE. In rev-vdW-DF2, all of them were too strong. RPBE's error is mostly that of NH₃ and two alkanes, which it binds too weakly or not at all. In rev-vdW-DF2, 7 differences between them of over 0.2 eV (0.61 on average) were 25% off, and 100% had the right sign. So rev-vdW-DF2 missed our pass mark (0.2 eV and 25%, with differences under 50% off and 85% right in sign). Trends between faces are barely tested. No measured case had a halogen, a precursor or a large ligand, or was on Mo or a compound.", "In all 26 whole reactions that were checked against tabulated enthalpies (of metal halides, carbonyls and RuO₄), all four methods put the way from the gaseous precursor to the film too far uphill, by a mean 1.6 to 1.9 eV a molecule (47% to 57% of the mean size). Their spread doesn't show this error, and how it's shared among the steps is unknown.", "A random 75 early fragments were searched again, about three times as hard and from another seed. In rev-vdW-DF2 that found a state over 0.1 eV lower (3% of a mean formation energy) in 6 of them, by at most 0.8 eV. The larger ones among them had had about 50 to 65 starts on PET-MAD, where later ones have 112."], "first_starts_that_became_something_else_on_PET-MAD": {"Co(CH3CH(CH3)NC(CH3)NC(CH2)CH3)* + H*": 2, "Co(CH3CH(CH2)NC)(CH3CH(CH3)N)* + CH3*": 1, "Co(CH3CH(CH)NC(CH3)NCH(CH3)CH3)* + H*": 1, "Co(CH3CH(C)NC(CH3)NCH(CH3)CH3)* + 2 H*": 1, "others": 1}, "formation_energy_eV": {"reaction": "Co(solid) + 8 CH4(g) + 2 NH3(g) → Co(CH3CH(CH2)NC(CH3)NCH(CH3)CH3)* + 11 H2(g)", "rev-vdW-DF2": 6.74, "r²SCAN+rVV10": 7.29, "optB88-vdW": 6.58, "RPBE": 10.43, "range": "3.85 eV, 50% of their mean size (0.71 eV without RPBE)", "signs": "agree"}, "in_rev-vdW-DF2": {"bonded": "Co to 3 Co; C to 3 Co; H to 1 Co; N to 2 Co", "bonds_to_the_slab_Å": {"Co1–Co(s)": [2.23, 2.24, 2.35], "C2–Co(s)": [2.07, 2.12, 2.35], "H3–Co(s)": [1.8], "N11–Co(s)": [2.03, 2.21]}, "own_bonds_Å": {"C2–H3": 1.15, "C2–C5": 1.54, "C5–C7": 1.54, "C5–N11": 1.51, "N11–C12": 1.39, "C12–C13": 1.51, "Co1–N17": 1.93, "C12–N17": 1.32, "N17–C18": 1.48, "C18–C20": 1.53, "C18–C24": 1.53}, "bader_charge_e": -0.5, "bader_charges_e": {"Co1": 0.32, "C2": -0.36, "C5": 0.32, "C7": 0.02, "N11": -1.05, "C12": 0.94, "C13": 0.01, "N17": -1.13, "C18": 0.34, "C20": 0.01, "C24": 0.01}, "work_function_eV": {"clean": 5.22, "with_it": 3.85}, "d_band_centre_of_the_bonded_atoms_when_clean_eV": -1.39, "moment_of_the_cell_μB": {"clean": 165.6, "with_it": 166.67}, "largest_move_of_a_slab_atom_Å": 0.25, "wavenumbers_cm-1": "58 72 76 89 110 114 134 148 176 182 196 222 228 240 244 264 274 316 326 349 402 427 452 482 508 536 558 624 654 803 816 865 899 903 924 945 969 1000 1015 1016 1070 1101 1115 1117 1150 1206 1238 1258 1275 1292 1320 1341 1346 1356 1364 1365 1408 1416 1426 1433 1440 1442 1442 1444 1468 2429 2794 2895 2902 2913 2929 2940 2947 2972 2985 3000 3009 3014 3018 3019 3048", "poses_and_their_eV_above_it_on_the_structures_mesh": [["Co to 3 Co; C to 3 Co; H to 1 Co; N to 2 Co", 0.0], ["Co to 3 Co; C to 2 Co; H to 1 Co; N to 2 Co", 0.07], ["Co to 3 Co; C to 2 Co; N to 2 Co; C to 1 Co; N to 1 Co", 0.54]], "structure_Å": "Co1 0.00 0.00 1.68; C2 4.52 2.63 1.63; H3 4.82 1.53 1.80; H4 5.37 3.18 2.10; C5 3.29 2.84 2.55; H6 3.25 3.92 2.80; C7 3.51 2.02 3.83; H8 2.73 2.20 4.58; H9 3.51 0.95 3.58; H10 4.48 2.28 4.28; N11 2.01 2.42 1.88; C12 0.94 2.50 2.77; C13 0.77 3.77 3.57; H14 -0.28 4.10 3.53; H15 1.03 3.63 4.63; H16 1.39 4.57 3.16; N17 0.11 1.48 2.92; C18 -0.99 1.55 3.91; H19 -0.65 2.16 4.76; C20 -2.27 2.16 3.34; H21 -3.02 2.29 4.14; H22 -2.10 3.14 2.87; H23 -2.70 1.50 2.57; C24 -1.25 0.13 4.41; H25 -2.04 0.13 5.17; H26 -0.34 -0.31 4.85; H27 -1.59 -0.52 3.58; Co(s) -1.44 -0.88 0.05; Co(s) 1.13 -0.92 -0.02; Co(s) -0.24 1.34 -0.08; Co(s) 4.77 1.28 0.02; Co(s) 3.60 3.46 -0.03; Co(s) 6.02 3.46 0.03; Co(s) 2.21 1.25 0.23; Co(s) 1.13 3.44 0.13"}, "doubts": ["Some of these results are doubtful; see the notes after them."], "notes_on_the_results": {"doubts": ["It changes the cell's moment by +1.1 μB in rev-vdW-DF2, but by +3.1 in r²SCAN+rVV10, so their magnetic states may differ."]}, "run_times": ["a search for a fragment's poses with the learned potential PET-MAD (127 atoms): 1,651 s on 16 vCPUs (Intel Xeon).", "relaxations with a learned potential, and not DFT (127 atoms): 41 s on one shared H100.", "rev-vdW-DF2 relaxation of a slab, 5 runs (100 to 127 atoms): 225 to 2,605 s each on 16 vCPUs (AMD EPYC, Intel Xeon).", "rev-vdW-DF2 single point on a slab, with a search for lower electronic states, 4 runs (100 to 127 atoms): 319 to 685 s each on 16 vCPUs (AMD EPYC, Intel Xeon).", "r²SCAN+rVV10 single point on a slab, with a search for lower electronic states, 2 runs (100 to 127 atoms): 836 to 1,351 s each on 16 vCPUs (AMD EPYC, Intel Xeon).", "optB88-vdW single point on a slab, with a search for lower electronic states, 2 runs (100 to 127 atoms): 289 to 331 s each on 16 vCPUs (AMD EPYC).", "RPBE single point on a slab, with a search for lower electronic states, 2 runs (100 to 127 atoms): 269 to 297 s each on 16 vCPUs (AMD EPYC).", "rev-vdW-DF2 force constants of an adsorbate by finite differences in the DFT code, 5 runs (127 atoms): 3,108 to 7,109 s each on 16 vCPUs (Intel Xeon)."]}